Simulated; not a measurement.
{"formula": "Nb2Ni2Ir", "space_group": "P4/mbm", "property": "Bader charges", "method": {"name": "r²SCAN, with Bader's analysis of the density", "program": "our DFT code", "known_error": "In our tests on over 100 crystals, our DFT code's and VASP's mean charges of an element differed by 0.01 e in the median, and by about 0.3 e at most, in perchlorates, where our DFT code's match a calculation with all the electrons."}, "notes": ["A Bader charge is not an oxidation state: in a salt it's usually smaller, and in an alloy it also counts how the atoms share the space.", "Our own script averages the atoms' charges, and gives any maximum of the density on a bond between two like atoms of a non-metal or metalloid to those atoms.", "Electrons between the atoms, as in an electride, count as an atom's unless the density has a maximum there.", "The values leave out spin–orbit coupling."], "structure": {"cell": {"a": 6.699, "c": 3.134}, "sites": [["Nb", "4g", 0.1772, 0.6772, 0], ["Ni", "4h", 0.3753, 0.8753, 0.5], ["Ir", "2b", 0, 0, 0.5]], "relaxed_in": "r²SCAN", "starting_structure": "a calculated one from the Alexandria database"}, "values": {"mean_charges_e": {"Nb": 1.4, "Ni": -0.81, "Ir": -1.18}, "mean_basin_volumes_Å3": {"Nb": 12.5, "Ni": 12.6, "Ir": 20.1}}, "ground_state": {"method": "r²SCAN", "program": "our DFT code", "energy_above_hull_meV_per_atom": 32, "magnetic_order": "none"}, "run_times": {"this_property": ["Our DFT code, r²SCAN single point with Bader charges (10 atoms, 648 k-points): 35 s on 4 vCPUs (AMD EPYC)."]}}